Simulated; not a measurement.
{"formula": "C4H8AgNO3S2", "space_group": "P2_1/c", "property": "effective masses", "method": {"name": "r²SCAN+rVV10 without spin–orbit coupling or phonons, as the bare bands' conductivity masses, averaged over each edge's carriers at 300 K", "program": "The DFT code and BoltzTraP2 26.3.1"}, "notes": ["A carrier's mass is the harmonic mean over directions.", "The distance to the next band is the least at one k-point, among the states within 0.1 eV of the edge.", "The remaining notes are on the crystal's structure and ground state.", "r²SCAN+rVV10 puts Cu's and Ag's filled d levels too high, so such a compound's gap is typically 0.6 to 1.1 eV too narrow, and can close."], "caution": "Some of these results are doubtful; see the notes after them.", "values": {"electron_mass_mₑ": 3.1, "electron_masses_by_direction_mₑ": {"at 3° from the normal to the bc plane": 2.3, "at 3° from c": 3.2, "along b": 4.5}, "electron_density_of_states_mass_mₑ": 2.8, "effective_density_of_conduction_states_at_300_K_per_cm3": 1.2e+20, "conduction_bottom_at": "Γ", "distance_to_the_next_conduction_band_eV": 0.0, "hole_mass_mₑ": 3.1, "hole_masses_by_direction_mₑ": {"along a": 1.4, "normal to the ab plane": 5.8, "along b": 16}, "hole_density_of_states_mass_mₑ": 3.5, "effective_density_of_valence_states_at_300_K_per_cm3": 1.6e+20, "valence_top_at": "Γ", "distance_to_the_next_valence_band_eV": 0.0}, "structure": {"cell": {"a": 6.729, "b": 7.774, "c": 17.143, "beta": 113.03}, "sites": [["Ag", "4e", 0.2166, 0.0128, 0.0027], ["C", "4e", 0.0162, 0.1716, 0.3552], ["C", "4e", 0.1448, 0.6327, 0.1053], ["C", "4e", 0.1774, 0.5093, 0.6985], ["C", "4e", 0.3655, 0.7112, 0.1537], ["O", "4e", 0.1857, 0.7168, 0.8738], ["O", "4e", 0.4678, 0.7168, 0.4867], ["O", "4e", 0.4916, 0.1643, 0.6209], ["N", "4e", 0.3864, 0.7201, 0.9124], ["H", "4e", 0.0457, 0.6286, 0.2108], ["H", "4e", 0.0822, 0.6746, 0.0389], ["H", "4e", 0.1702, 0.108, 0.3897], ["H", "4e", 0.1544, 0.1298, 0.1963], ["H", "4e", 0.1655, 0.493, 0.1059], ["H", "4e", 0.2443, 0.556, 0.7639], ["H", "4e", 0.428, 0.6729, 0.2204], ["H", "4e", 0.4795, 0.6721, 0.1263], ["S", "4e", 0.0861, 0.1027, 0.8552], ["S", "4e", 0.3714, 0.5553, 0.6529]], "relaxed_in": "r²SCAN+rVV10", "starting_structure": "a measured one from the Crystallography Open Database"}, "ground_state": {"method": "r²SCAN+rVV10", "program": "dft", "energy_above_hull_meV_per_atom": 391, "magnetic_order": "none"}, "notes_on_the_results": {"on_the_method": {"known_error": "We have no test on bands as narrow as its electrons' and holes', whose masses depend strongly on the functional, and whose real carriers often hop as small polarons."}}, "run_times": {"this_property": ["r²SCAN+rVV10 single point with band energies, 6 runs (76 atoms, 12 k-points): from 20 s (bands at 26 k-points) to 2.0 min (bands at 320 k-points) on 16 vCPUs (AMD EPYC), summing to 6.2 min.", "BoltzTraP2, band interpolation and Boltzmann transport (76 atoms, 8 bands, 422 irreducible k-points): 7 s on 4 vCPUs (AMD EPYC).", "Together these used 1.7 vCPU-hours."]}}